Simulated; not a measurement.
{"formula": "Ti2VB4", "space_group": "Immm", "property": "Bader charges", "method": {"name": "r²SCAN, with Bader's analysis of the density", "program": "our DFT code", "known_error": "In our tests on over 100 crystals, our DFT code's and VASP's mean charges of an element differed by 0.01 e in the median, and by about 0.3 e at most, in perchlorates, where our DFT code's match a calculation with all the electrons."}, "notes": ["Sites are numbered by element in the order of the structure's list, and are given only where an element's atoms differ by 0.05 e or more.", "A Bader charge is not an oxidation state: in a salt it's usually smaller, and in an alloy it also counts how the atoms share the space.", "Our own script averages the atoms' charges, and gives any maximum of the density on a bond between two like atoms of a non-metal or metalloid to those atoms.", "Electrons between the atoms, as in an electride, count as an atom's unless the density has a maximum there."], "values": {"mean_charges_e": {"Ti": 1.27, "V": 1.31, "B": -0.96}, "charges_of_unlike_sites_e": {"B1": -1.15, "B2": -0.78}, "mean_basin_volumes_Å3": {"Ti": 9.5, "V": 8.5, "B": 9.3}}, "structure": {"cell": {"a": 3.01, "b": 3.175, "c": 13.603}, "sites": [["Ti", "4i", 0, 0, 0.1848], ["V", "2b", 0, 0.5, 0.5], ["B", "4i", 0, 0, 0.3701], ["B", "4j", 0.5, 0, 0.4365]], "relaxed_in": "r²SCAN", "starting_structure": "a calculated one from the Open Quantum Materials Database"}, "ground_state": {"method": "r²SCAN", "program": "our DFT code", "energy_above_hull_meV_per_atom": 101, "magnetic_order": "none"}, "run_times": {"this_property": ["Our DFT code, r²SCAN single point with Bader charges (7 atoms, 1,600 k-points): 21 s on 4 vCPUs (Intel Xeon)."]}}